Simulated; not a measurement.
{"formula": "AuScO2", "space_group": "R-3m", "property": "lattice thermal conductivity", "of": {"temperature_K": 300}, "method": {"name": "the phonons' Boltzmann equation with three-phonon, four-phonon and isotope scattering, and wave-like tunnelling between branches, on forces from r²SCAN", "program": "The DFT code, phono3py 4.13 and FourPhonon 1.3, with our own scripts for the force constants", "known_error": "In our test of r²SCAN near 300 K on 44 crystals that are bonded in three dimensions, it lay typically 13% above single crystals' measured values and 50% above polycrystals', and one in ten was off by a factor of 2."}, "notes": ["The conductivity is a mean over directions, for the perfect lattice as it is at 0 K, whether or not that survives to this temperature.", "The force constants were fitted to the forces in 108 randomly displaced supercells, with Born charges found by perturbation theory with r²SCAN.", "The strongest bonds set the cubic forces' share, which says little of a loosely held atom.", "The carriers' medians are weighted by the heat that each mode carries, and that of the free path needn't be the product of the other two. These medians follow whichever modes still carry the heat, so more scattering can raise them.", "Branches are counted from the lowest at each wavevector.", "The phonons' mesh has 3,969 wavevectors, and a listed mode's share of the heat is that of all its equivalent wavevectors together. The modes nearest Γ also stand for the longer waves that the mesh misses, so their shares, and those of the lowest frequencies, depend on the mesh.", "Tunnelling between branches is in the conductivity, and is left out of the shares of the heat and of the medians.", "The grains' walls are taken to scatter every phonon. The values by axis within one grain include tunnelling.", "The crystal is taken as perfectly ordered, and any mixing of its elements on one kind of site, as in a solid solution, would usually lower the conductivity, and greatly if their masses differ widely.", "Wavevectors q are in the reciprocal axes of the conventional cell.", "The values leave out spin–orbit coupling.", "The remaining notes are on the crystal's structure and ground state.", "In our tests on compounds of Rh, Ir, Pd, Pt or Au with oxygen or a halogen, the gap in r²SCAN was typically 30 to 50% narrower than HSE06's, which may itself be too wide.", "With spin–orbit coupling a gap in r²SCAN is usually too narrow, so it needn't be nearer the real one than the gap without."], "caution": "Some of these results are doubtful; see the notes after them.", "structure": {"cell": {"a": 3.236, "c": 18.255}, "sites": [["Au", "3a", 0, 0, 0], ["Sc", "3b", 0, 0, 0.5], ["O", "6c", 0, 0, 0.112]], "relaxed_in": "r²SCAN", "starting_structure": "a calculated one from the Open Quantum Materials Database"}, "values": {"conductivity_W_per_m_K": 17, "conductivity_by_axis_W_per_m_K": {"a": 15, "b": 15, "c": 22}, "isotopically_pure_conductivity_W_per_m_K": 17, "conductivity_in_100_nm_grains_W_per_m_K": 11, "conductivity_by_axis_within_one_100_nm_grain_W_per_m_K": {"a": 10, "b": 10, "c": 12}, "frequency_below_which_heat_is_carried_in_100_nm_grains_cm-1": {"50%": 113, "90%": 296}, "percent_of_heat_by_the_lowest_three_branches_in_100_nm_grains": 49, "lattice_thermal_diffusivity_mm2_per_s": 7.2, "isochoric_heat_capacity_MJ_per_m3_K": 2.41, "heat_carriers": {"median_free_path_nm": 42, "median_speed_km_per_s": 2.9, "median_lifetime_ps": 14, "percent_of_heat_capacity_that_carries_half_the_heat": 3.1}, "frequency_below_which_heat_is_carried_cm-1": {"50%": 85, "90%": 249}, "percent_of_heat_by_frequency_cm-1": {"0 to 50": 34, "50 to 100": 24, "100 to 150": 17, "150 to 200": 9, "200 to 250": 6, "250 to 300": 4, "300 to 350": 2, "over 350": 4}, "percent_of_heat_by_branch": {"1": 20, "2": 14, "3": 29, "4": 14, "5": 14, "6": 5, "7 to 12": 4}, "modes_that_carry_the_most_heat": [{"branch": 2, "at": "q = (1/21, 0, 0)", "equivalent_wavevectors": 6, "frequency_cm-1": 16, "speed_km_per_s": 2.7, "lifetime_ps": 240, "percent_of_heat": 1.9}, {"branch": 1, "at": "q = (0, 1/21, 1/3)", "equivalent_wavevectors": 6, "frequency_cm-1": 19, "speed_km_per_s": 2.5, "lifetime_ps": 240, "percent_of_heat": 1.6}, {"branch": 1, "at": "q = (1/21, 0, 0)", "equivalent_wavevectors": 6, "frequency_cm-1": 8, "speed_km_per_s": 1.4, "lifetime_ps": 700, "percent_of_heat": 1.5}, {"branch": 2, "at": "q = (1/21, 0, 1/3)", "equivalent_wavevectors": 6, "frequency_cm-1": 25, "speed_km_per_s": 3.0, "lifetime_ps": 150, "percent_of_heat": 1.4}, {"branch": 1, "at": "q = (0, 0, 1/3)", "equivalent_wavevectors": 2, "frequency_cm-1": 10, "speed_km_per_s": 1.7, "lifetime_ps": 980, "percent_of_heat": 1.3}, {"branch": 2, "at": "q = (0, 0, 1/3)", "equivalent_wavevectors": 2, "frequency_cm-1": 10, "speed_km_per_s": 1.7, "lifetime_ps": 980, "percent_of_heat": 1.3}, {"branch": 2, "at": "q = (1/21, 1/21, 1/3)", "equivalent_wavevectors": 12, "frequency_cm-1": 33, "speed_km_per_s": 2.9, "lifetime_ps": 82, "percent_of_heat": 1.2}, {"branch": 2, "at": "q = (0, 1/21, 1/3)", "equivalent_wavevectors": 6, "frequency_cm-1": 25, "speed_km_per_s": 3.0, "lifetime_ps": 110, "percent_of_heat": 1.1}], "heat_capacity_weighted_anharmonic_linewidth_percent_of_frequency": 1.6, "cubic_forces_at_classical_thermal_displacements_percent_of_harmonic": 19, "four_phonon_percent_of_heat_carrying_phonons_scattering": 14, "tunnelling_percent_of_conductivity": 1}, "ground_state": {"method": "r²SCAN", "program": "dft", "energy_above_hull_meV_per_atom": 18, "magnetic_order": "none"}, "notes_on_the_results": {"notes": ["The conductivity would be 32% higher without four-phonon scattering, and unchanged in the relaxation-time approximation. The rise without four-phonon scattering is more than those collisions' share suggests, partly since it rests on modes with little other scattering, which are sampled coarsely.", "Our own correction for the longest sound waves, which phono3py's mesh samples poorly, gives 6% of the conductivity.", "By the fitted force constants, the lowest optical mode at Γ is 113 cm⁻¹, moving the atoms mostly perpendicular to c, with 53% of its kinetic energy on Sc, 28% on Au and 19% on O; and the lowest mode of the waves that double the cell, at q = (0, 0, 3/2), is 51 cm⁻¹, moving the atoms mostly perpendicular to c, with 61% of its kinetic energy on Sc and 39% on O. A mode can be low because its atoms are heavy, so these shares needn't show which atom is held most loosely.", "A separate calculation of its harmonic spectrum, by frozen waves, found no imaginary mode at its own wavevectors."]}, "run_times": {"this_property": ["Drawing of randomly displaced supercells: 1 s on 4 vCPUs (Intel Xeon).", "r²SCAN single point, 112 runs: from 8 s (16 atoms, 12 k-points) to 49 s (32 atoms, 18 k-points) on 4 vCPUs (Intel Xeon), summing to 32 min.", "r²SCAN DFPT permittivity and Born charges with their ground state (4 atoms, 338 k-points, further k-points of its own for the field's response): 32 s on 4 vCPUs (Intel Xeon).", "phono3py and FourPhonon, phonon Boltzmann transport with three-phonon scattering and randomly sampled four-phonon processes, after a fit of force constants to given forces (4 atoms, 3,969 three-phonon q-points): 2.8 min on 16 vCPUs (AMD EPYC).", "Together these used 2.9 vCPU-hours."]}}